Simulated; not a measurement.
{"formula": "Ti4Cu2O", "space_group": "Fd-3m", "property": "surface energy and work function", "of": {"face": "(1 1 0)", "terminations": ["Cu, with 2 Ti at 0.12 Å beneath it as cut", "Ti3Cu2O, with Cu at 1.35 Å beneath it as cut"]}, "method": {"name": "r²SCAN on a slab", "program": "dft", "known_error": "In our r²SCAN tests on four faces of Fe and Ni, work functions were 0.25 to 1.0 eV too low, and Fe's mean surface energy matched measurement; other magnets' are untested."}, "notes": ["Those differ slightly, which adds to the error of any difference between the runs, and can by itself fail a check.", "The surface stress is rough: in our test on one face of a metal, it went from 0.8 to 1.9 N/m with the mesh and the thickness.", "The moments are sizes, for each element's outermost atoms, however deep those lie. Each is within a sphere whose radius is about 0.4 of its atom's shortest bond, so a change in that bond at the face changes the value by that alone.", "The cut breaks 28.3 Ti–Ti (2.95 to 3.04 Å), 21.8 Ti–Cu (2.47 to 2.98 Å), 6.5 Cu–Cu (2.70 Å) and 6.5 Ti–O (2.12 Å) bonds per nm², for the two new faces together.", "The slab's two sides differ, so its energy and stress are their means, and any pair of numbers is in the order of the terminations.", "The slab is bare and stoichiometric. A learned potential (PET-OMat) chose its cut and starting positions, from which r²SCAN relaxed it, with its middle held. A reconstruction may have been missed, and no other thickness was tried.", "The remaining notes are on the crystal's structure and ground state.", "r²SCAN can give a metal moments that are too large, or that the real one lacks, and can choose the wrong order."], "caution": "Some of these results are doubtful; see the notes after them.", "structure": {"origin_choice": 2, "cell": {"a": 11.39}, "sites": [["Ti", "16c", 0, 0, 0], ["Ti", "48f", 0.4417, 0.125, 0.125], ["Cu", "32e", 0.2089, 0.2089, 0.2089], ["O", "16d", 0.5, 0.5, 0.5]], "relaxed_in": "r²SCAN", "starting_structure": "a measured one from the Crystallography Open Database", "slab": {"atoms": 84, "thickness_A": 12.1, "surface_cell": {"a": 8.05, "b": 11.39, "gamma": 90.0}}}, "values": {"mean_surface_energy_J_per_m2": 2.18, "work_function_eV": [3.88, 3.72], "mean_tensile_surface_stress_averaged_over_directions_N_per_m": 1.7, "outer_atoms_move_out_from_slab_middle_A": [{"Cu": -0.16}, {"Cu": 0.02, "Ti": {"least": -0.12, "greatest": 0.01}, "O": -0.17}], "moment_within_spheres_of_topmost_atoms_μB": [{"Ti": 0.88}, {"Ti": {"least": 0.37, "greatest": 0.86}}], "their_moment_within_spheres_in_the_crystal_μB": [{"Ti": 0.38}, {"Ti": 0.31}]}, "ground_state": {"method": "r²SCAN", "program": "dft", "energy_above_hull_meV_per_atom": 0, "magnetic_order": "ferromagnetic", "kind_of_order_is_decided_in_this_method": false}, "notes_on_the_results": {"notes": ["The slab was started in the crystal's magnetic order, and no other was tried, but the spins of some Ti atoms near a face turned over.", "Another cut of this face gives 2.2 J/m², as the mean of its two sides.", "The remaining notes are on the crystal's structure and ground state.", "The magnetic order is undecided, since the lowest states are too close to rank with confidence."]}, "run_times": {"this_property": ["The learned potential PET-OMat, first guess at the structure, which DFT may not use (28 atoms): 8 s on 4 vCPUs (Intel Xeon).", "The learned potential PET-OMat, screening and relaxations of candidate slabs, 3 runs (at most 96 atoms): from 51 s (1 face) to 1.9 min (4 faces) on 16 vCPUs (AMD EPYC), summing to 3.7 min.", "r²SCAN relaxation in a fixed cell, 2 runs (56 atoms, 25 k-points, spin-polarised, cell with vacuum): 2.7 min (5 steps) and 6.1 min (6 steps) on 16 vCPUs (AMD EPYC).", "r²SCAN single point (56 atoms, 49 k-points, spin-polarised, cell with vacuum): 10 min on 16 vCPUs (AMD EPYC).", "r²SCAN single point (28 atoms, 490 k-points, spin-polarised): 6 s on one H100 GPU.", "r²SCAN single point, 5 runs (spin-polarised): from 3.0 min (28 atoms, 588 k-points) to 7.7 min (56 atoms, 49 k-points, cell with vacuum) on 16 vCPUs (AMD EPYC), summing to 22 min.", "r²SCAN single point (84 atoms, 35 k-points, spin-polarised, cell with vacuum): 11 min on 32 vCPUs (AMD EPYC).", "r²SCAN relaxation in a fixed cell, with its SCF unconverged, 2 runs (spin-polarised, cell with vacuum): 38 min (56 atoms, 25 k-points) and 2.8 h (84 atoms, 20 k-points, 3 steps) on 16 vCPUs (AMD EPYC).", "r²SCAN relaxation in a fixed cell (56 atoms, 25 k-points, spin-polarised, cell with vacuum, 7 steps): 2.9 h on 32 vCPUs (AMD EPYC).", "r²SCAN relaxation in a fixed cell (84 atoms, 20 k-points, spin-polarised, cell with vacuum, 6 steps): 34 min on one H100 GPU.", "r²SCAN relaxation in a fixed cell (84 atoms, 20 k-points, spin-polarised, cell with vacuum, 8 steps): 4.1 h on 16 vCPUs (AMD EPYC).", "Together these used 232 vCPU-hours and 34 min of an H100.", "These runs were for 5 cuts of its faces together."]}}